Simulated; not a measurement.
{"formula": "Rb5SiO4(OH)", "space_group": "C2/m", "property": "Seebeck coefficient against doping and temperature", "of": {"carriers": "electrons"}, "method": {"name": "Boltzmann equation at a constant relaxation time, on r²SCAN's bands with spin–orbit coupling", "program": "The DFT code and BoltzTraP2 26.3.1", "known_error": "In our only tests with gaps over 1 eV in r²SCAN, on three oxides and TiCoSb, whose gaps reach 2.2 eV, it fell short of all 14 measured coefficients, typically by a third. Our checks add no k-points between the lines that a note describes, so a value can occasionally be off by several times what they show, above all where many bands cross near an edge, as in a supercell."}, "notes": ["Each mass is that of one parabolic band with as many electrons and the same conductivity or Seebeck coefficient.", "The values without an axis are for grains of all orientations side by side. In so low a symmetry the axes are the conductivity's principal ones, which are found anew at each doping and temperature.", "While one sign of carrier conducts, the coefficient depends on how the relaxation time changes with energy, and not on its length. The second set of values has scattering in proportion to the density of states, which in doped crystals missed measurements by more, nearly always falling short, and sometimes had the wrong sign.", "The highest power factor is sought among the dopings of 10¹⁷ to 10²¹ per cm³ that give the coefficient the carriers' own sign, and leave the Fermi level within 0.5 eV of the gap.", "Doping only moves the Fermi level in the static crystal's bands, which is crude at 10²¹ per cm³. Phonon drag and polarons are left out, and whether the crystal can be so doped or so heated isn't calculated.", "The remaining notes are on the crystal's structure and ground state.", "The gap in r²SCAN is typically 20 to 30% too narrow, by our tests."], "caution": "Some of these results are doubtful; see the notes after them.", "values": {"net_doping_per_cm3": [1e+18, 1e+19, 1e+20, 1e+21], "seebeck_coefficient_microvolt_per_K": {"300 K": [-396, -206, -65, null], "600 K": [-486, -291, -118, null], "900 K": [-538, -341, -157, null]}, "seebeck_coefficient_with_scattering_by_density_of_states_microvolt_per_K": {"300 K": [-351, -165, -40, null], "600 K": [-438, -244, -79, null], "900 K": [-487, -291, -112, null]}, "seebeck_coefficient_by_axis_microvolt_per_K": {"best conducting": {"300 K": [-397, -207, -66, null], "600 K": [-488, -293, -122, null], "900 K": [-543, -346, -164, null]}, "second": {"300 K": [-397, -207, -66, null], "600 K": [-488, -293, -122, null], "900 K": [-543, -346, -164, null]}, "third": {"300 K": [-395, -205, -63, null], "600 K": [-482, -287, -110, null], "900 K": [-527, -329, -140, null]}}, "conductivity_over_relaxation_time_1e18_per_ohm_m_s": {"300 K": [0.059, 0.58, 5.5, null], "600 K": [0.056, 0.56, 5.3, null], "900 K": [0.053, 0.53, 5.0, null]}, "conductivity_over_relaxation_time_by_axis_1e18_per_ohm_m_s": {"best conducting": {"300 K": [0.062, 0.62, 5.9, null], "600 K": [0.06, 0.6, 5.8, null], "900 K": [0.058, 0.58, 5.6, null]}, "second": {"300 K": [0.059, 0.59, 5.6, null], "600 K": [0.057, 0.57, 5.5, null], "900 K": [0.055, 0.55, 5.3, null]}, "third": {"300 K": [0.054, 0.54, 4.9, null], "600 K": [0.051, 0.51, 4.7, null], "900 K": [0.047, 0.47, 4.2, null]}}, "fermi_level_above_the_conduction_band_bottom_eV": {"300 K": [-0.05, 0.02, 0.16, null], "600 K": [-0.16, -0.04, 0.14, null], "900 K": [-0.29, -0.11, 0.12, null]}, "conductivity_mass_in_electron_masses": {"300 K": [0.48, 0.48, 0.51, null], "600 K": [0.5, 0.5, 0.53, null], "900 K": [0.53, 0.53, 0.56, null]}, "seebeck_mass_in_electron_masses": {"300 K": [0.47, 0.47, 0.48, null], "600 K": [0.47, 0.47, 0.48, null], "900 K": [0.47, 0.47, 0.47, null]}, "highest_power_factor_over_relaxation_time_1e10_W_per_m_K2_s": {"300 K": 2.8, "600 K": 7.5, "900 K": 13}, "doping_at_that_power_factor_per_cm3": {"300 K": 3e+19, "600 K": 7e+19, "900 K": 1e+20}, "seebeck_coefficient_at_that_power_factor_microvolt_per_K": {"300 K": -134, "600 K": -141, "900 K": -152}, "gap_of_these_bands_eV": 3.36}, "structure": {"cell": {"a": 7.381, "b": 10.773, "c": 11.957, "beta": 106.26}, "sites": [["Rb", "4g", 0, 0.1924, 0], ["Rb", "4i", 0.2311, 0, 0.4694], ["Rb", "4i", 0.2874, 0, 0.8969], ["Rb", "8j", 0.1526, 0.2598, 0.3017], ["H", "4h", 0, 0.2879, 0.5], ["Si", "4i", 0.3294, 0, 0.1957], ["O", "4h", 0, 0.1985, 0.5], ["O", "4i", 0.1084, 0, 0.2019], ["O", "4i", 0.4783, 0, 0.3276], ["O", "8j", 0.1303, 0.3753, 0.875]], "relaxed_in": "r²SCAN", "starting_structure": "a calculated one from the Materials Project"}, "ground_state": {"method": "r²SCAN", "program": "dft", "energy_above_hull_meV_per_atom": 0, "magnetic_order": "none"}, "notes_on_the_results": {"notes": ["The bands have a gap of 3.36 eV, against a gap of 3.36 eV without spin–orbit coupling.", "Within 0.3 eV of their bottom, the conduction bands have minima at Γ (one valley).", "The sums count the calculated bands' states within 1.2 eV of the band edges, with BoltzTraP2's limit on the Fermi function's argument (fd._FD_XMAX) set to 60. For the second set, our script finds the mean squared velocity at each energy in bins of 0.005 meV, on up to eight randomly shifted k-meshes.", "BoltzTraP2 interpolated the bands from 306 k-points that symmetry leaves distinct, and misses further points near the edges by about 1 meV. The crystal's lattice planes lie up to 11.5 Å apart, so each k-point near a band edge was put on a line of 12 across the zone, at right angles to those planes. As a check, the sums were repeated with lines of half as many, and with a Fourier series that is smoother from one line to the next, each time with other random shifts. That changes the given tables of Seebeck coefficients and conductivities by 1% or less, with a coefficient's size taken as at least 86 μV/K and at most 500.", "A null Seebeck coefficient at one doping is where the Fermi level would lie over 0.5 eV beyond the gap, which wasn't calculated."]}, "run_times": {"this_property": ["r²SCAN+SOC single point with band energies, 3 runs (24 atoms, 24 k-points): from 14 s (bands at 26 k-points) to 67 s (bands at 32 k-points) on 16 vCPUs, summing to 2.0 min.", "r²SCAN+SOC single point with band energies (24 atoms, 24 k-points, bands at 212 k-points): 4.5 min on 16 vCPUs (Intel Xeon).", "BoltzTraP2, band interpolation and Boltzmann transport, 3 runs (24 atoms, 14 bands): from 10 s to 13 s (both of those: 306 irreducible k-points) on 4 vCPUs (AMD EPYC), summing to 34 s.", "BoltzTraP2, band interpolation and search for valleys (24 atoms, 14 bands, 100 irreducible k-points): 2 s on 4 vCPUs (Intel Xeon).", "Together these used 1.8 vCPU-hours."]}}